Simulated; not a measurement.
{"formula": "RbFe(SO4)2", "space_group": "C2/m", "property": "Bader charges", "method": {"name": "r²SCAN+U (U = 2.5 eV on Fe), with Bader's analysis of the density", "program": "our DFT code", "known_error": "In our tests on over 100 crystals, our DFT code's and VASP's mean charges of an element differed by 0.01 e in the median, and by about 0.3 e at most, in perchlorates, where our DFT code's match a calculation with all the electrons."}, "notes": ["A Bader charge is not an oxidation state: in a salt it's usually smaller, and in an alloy it also counts how the atoms share the space.", "Our own script averages the atoms' charges, and gives any maximum of the density on a bond between two like atoms of a non-metal or metalloid to those atoms.", "The remaining notes are on the crystal's structure and ground state.", "In our tests on oxides, the gap in r²SCAN with a U missed measured ones by 0.5 eV on average, and was about as often too wide as too narrow.", "r²SCAN+U can choose the wrong magnetic order, or give one to a crystal that really has none."], "values": {"mean_charges_e": {"Rb": 0.92, "Fe": 2.08, "S": 4.11, "O": -1.4}, "mean_basin_volumes_Å3": {"Rb": 26.4, "Fe": 7.5, "S": 3.5, "O": 15.7}}, "structure": {"cell": {"a": 8.207, "b": 5.2, "c": 8.224, "beta": 95.89}, "sites": [["Rb", "2a", 0, 0, 0], ["Fe", "2c", 0, 0, 0.5], ["S", "4i", 0.3735, 0, 0.6933], ["O", "4i", 0.2391, 0, 0.559], ["O", "4i", 0.3178, 0, 0.8548], ["O", "8j", 0.0228, 0.2682, 0.326]], "relaxed_in": "r²SCAN+U (U = 2.5 eV on Fe)", "starting_structure": "a calculated one from the Alexandria database"}, "ground_state": {"method": "r²SCAN+U", "program": "our DFT code", "energy_above_hull_meV_per_atom": 0, "magnetic_order": "antiferromagnetic"}, "notes_on_the_results": {"notes": ["The basins leave out 4% of the cell, where the density is under 0.001 electrons per bohr³."]}, "run_times": {"this_property": ["Our DFT code, r²SCAN+U single point with Bader charges (24 atoms, 128 k-points, spin-polarised): 49 s on 16 vCPUs (Intel Xeon)."]}}